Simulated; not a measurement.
{"formula": "Nb5SnGe2", "space_group": "I4/mcm", "property": "Bader charges", "method": {"name": "r²SCAN, with Bader's analysis of the density", "program": "our DFT code", "known_error": "In our tests on over 100 crystals, our DFT code's and VASP's mean charges of an element differed by 0.01 e in the median, and by about 0.3 e at most, in perchlorates, where our DFT code's match a calculation with all the electrons."}, "notes": ["A Bader charge is not an oxidation state: in a salt it's usually smaller, and in an alloy it also counts how the atoms share the space.", "Our own script averages the atoms' charges, and gives any maximum of the density on a bond between two like atoms of a non-metal or metalloid to those atoms.", "Electrons between the atoms, as in an electride, count as an atom's unless the density has a maximum there.", "The values leave out spin–orbit coupling."], "values": {"mean_charges_e": {"Nb": 0.7, "Sn": -1.15, "Ge": -1.18}, "mean_basin_volumes_Å3": {"Nb": 16.5, "Sn": 23.0, "Ge": 17.9}}, "structure": {"cell": {"a": 6.82, "c": 12.158}, "sites": [["Nb", "4c", 0, 0, 0], ["Nb", "16l", 0.1592, 0.6592, 0.1469], ["Sn", "4a", 0, 0, 0.25], ["Ge", "8h", 0.3633, 0.8633, 0]], "relaxed_in": "r²SCAN", "starting_structure": "a calculated one from the Alexandria database"}, "ground_state": {"method": "r²SCAN", "program": "our DFT code", "energy_above_hull_meV_per_atom": 0, "magnetic_order": "none"}, "run_times": {"this_property": ["Our DFT code, r²SCAN single point with Bader charges (16 atoms, 300 k-points): 37 s on 4 vCPUs (AMD EPYC)."]}}